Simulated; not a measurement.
{"material": "amorphous Hf₀.₆La₀.₄O₁.₈ on monolayer WSe₂", "family": "amorphous insulators on monolayer channels", "design": {"channel": "WSe2", "host": "Hf", "guest": "La", "share": 0.4, "nitrogen": 0}, "what": "one periodic stack of amorphous Hf₀.₆La₀.₄O₁.₈ and monolayer WSe₂, with two interfaces", "formula": "Hf24La16W12H8O76Se24", "method": "A stack is periodic, with one perfect trigonal prismatic sheet of 12 formula units between the two faces of a film of the insulator. The film was melted and quenched alone by the learned potential PET-MAD, with every mass set to 25 u, and four hydrogens on each face, which extra anions balance (two H₂O in an oxide). Restraints kept it within 21 Å, the anions apart, and each hydrogen on an anion near its face. That potential, with D3's dispersion, laid the sheet on the film and set the stack's height. Then r²SCAN+rVV10 relaxed its atoms for up to about eight steps at Γ, and r²SCAN at one other k-point lined up the sheet and the film's middle by the potentials at their atoms. The insulator's edges are medians over 6 cells of the glass alone, which PET-MAD quenched and r²SCAN relaxed. They are from PBE0 with 1/ε∞ of exact exchange, in one snapshot of PET-MAD's zero-point and 300 K vibrations. The sheet is cut from the 2H crystal, as r²SCAN+rVV10 relaxes that. Its edges are the free sheet's in HSE06, each moved as spin–orbit coupling moves r²SCAN's. The code is our DFT code, but for the crystal, the spin–orbit shifts and the glass's ε∞, which are VASP's.", "check_against_measurements": {"summary": "This method failed its check, against 20 barriers for holes by photoemission on MoS₂ and WS₂ of one or more layers. A change of insulator was 1.31 eV off (root mean square), where 0.5 was allowed and predicting no change gives 1.28. The values were 1.0 eV off, and the worst, one each of TiO₂ and ZnO, 2.5 eV. Three changes of channel on silica were 0.95 eV off, against 0.57. Six conduction edges by internal photoemission were from 0.4 eV too low to 1.4 eV too high. These figures are from before hydrogen was tethered to the anions in the melt. The channel's gap, which the barrier for electrons subtracts, is unchecked, as are the density, the permittivity and the bonds.", "properties": {}}, "caveats": ["The barriers rest on the dipoles of the film's faces, which the potential and the assumed amount of hydrogen set, and the standard errors leave that out. The potential feels no long-range field, and nothing keeps a film unpolarised. So a stack's barriers are for the film's middle, between faces whose own can differ by 2 eV. An insulator that is grown on a sheet may meet it quite differently, and its screening of the sheet's gap isn't included.", "A stack has a gap if r²SCAN gives it over 0.3 eV at its one k-point. The others are averaged in, and the mean is unsound if they are the majority.", "By our own rule, a cell is partly crystallised if its cations' strongest Bragg peak is over half a perfect crystal's. Glassy ones have 0.15 to 0.4 of it, and some lie between.", "The hybrid's gaps of these glasses can miss those of real films by about 2 eV either way. Silica's is 9.9 eV against a measured 8.9 (Afanas'ev and Stesmans, 2000).", "The quick quench leaves defects in some films, such as molecules of water, or silicon with under four anions."], "this_stack": {"electron_barrier_ev": 2.784, "hole_barrier_ev": 1.291, "r2scan_gap_at_one_k_point_ev": 1.839}, "mean_of_all_stacks": {"electron_barrier_ev": 2.407, "hole_barrier_ev": 1.665, "percent_with_a_gap": 100.0}, "partly_crystallised": false, "strongest_bragg_peak_of_the_cations": 0.351, "closest_pair_across_without_hydrogen": {"atoms": "Se–O", "angstrom": 3.03}, "hydrogens_on_no_anion": 0, "quench_ps": 14.4, "structure_from_learned_potential": {"lattice_angstrom": [[11.424, 0.0, 0.0], [-5.712, 9.894, 0.0], [0.0, 0.0, 24.09]], "sites_fractional": [["W", 0.1868, 0.6942, 0.0773], ["Se", 0.8545, 0.3601, 0.0082], ["Se", 0.8543, 0.3613, 0.1455], ["W", 0.352, 0.0249, 0.0764], ["Se", 0.0206, 0.6945, 0.0081], ["Se", 0.0202, 0.6924, 0.1468], ["W", 0.1877, 0.194, 0.078], ["Se", 0.8561, 0.8634, 0.0128], ["Se", 0.8542, 0.8595, 0.1475], ["W", 0.3542, 0.527, 0.0776], ["Se", 0.0196, 0.1925, 0.0093], ["Se", 0.0224, 0.1951, 0.1488], ["W", 0.5204, 0.8602, 0.0776], ["Se", 0.1864, 0.526, 0.0091], ["Se", 0.1872, 0.5277, 0.1461], ["W", 0.5203, 0.3617, 0.0769], ["Se", 0.1867, 0.0276, 0.0076], ["Se", 0.1892, 0.0277, 0.1468], ["W", 0.6862, 0.6926, 0.0785], ["Se", 0.3532, 0.3603, 0.0085], ["Se", 0.3548, 0.3613, 0.1468], ["W", 0.8541, 0.0293, 0.0798], ["Se", 0.5213, 0.6937, 0.0085], ["Se", 0.5196, 0.6934, 0.1474], ["W", 0.6878, 0.193, 0.077], ["Se", 0.3542, 0.8593, 0.0078], ["Se", 0.3533, 0.8602, 0.1464], ["W", 0.8541, 0.5276, 0.077], ["Se", 0.5209, 0.1937, 0.008], ["Se", 0.5177, 0.1922, 0.144], ["W", 0.0234, 0.8608, 0.0784], ["Se", 0.6874, 0.5284, 0.0081], ["Se", 0.6872, 0.5258, 0.1463], ["W", 0.0205, 0.3595, 0.0779], ["Se", 0.6886, 0.0263, 0.0089], ["Se", 0.6849, 0.0271, 0.1474], ["La", 0.7304, 0.8199, 0.3644], ["O", 0.8719, 0.8756, 0.4427], ["O", 0.2208, 0.3654, 0.672], ["La", 0.5497, 0.6687, 0.8542], ["O", 0.5128, 0.7062, 0.397], ["La", 0.7043, 0.3769, 0.5047], ["Hf", 0.0662, 0.3953, 0.6376], ["La", 0.6901, 0.4499, 0.3483], ["O", 0.4894, 0.1988, 0.4641], ["O", 0.9837, 0.3147, 0.3561], ["O", 0.0087, 0.5515, 0.8373], ["Hf", 0.3682, 0.7563, 0.398], ["O", 0.0155, 0.2994, 0.806], ["Hf", 0.3797, 0.5684, 0.6881], ["O", 0.9568, 0.9093, 0.3074], ["O", 0.6175, 0.315, 0.7946], ["O", 0.2662, 0.0534, 0.7285], ["O", 0.5518, 0.7128, 0.5304], ["O", 0.2013, 0.7744, 0.3834], ["O", 0.6908, 0.1402, 0.7513], ["O", 0.3383, 0.2229, 0.6125], ["O", 0.056, 0.0372, 0.6744], ["Hf", 0.5301, 0.0716, 0.4209], ["O", 0.4733, 0.0102, 0.6856], ["O", 0.6802, 0.0702, 0.4714], ["O", 0.214, 0.2589, 0.8831], ["La", 0.9412, 0.0903, 0.763], ["Hf", 0.329, 0.2151, 0.3995], ["O", 0.461, 0.9249, 0.5792], ["O", 0.0024, 0.0064, 0.8372], ["O", 0.7319, 0.9952, 0.5751], ["O", 0.9771, 0.7103, 0.6435], ["O", 0.2493, 0.1933, 0.4828], ["Hf", 0.1098, 0.8791, 0.6933], ["O", 0.2811, 0.5446, 0.7625], ["O", 0.6687, 0.2675, 0.2567], ["O", 0.2066, 0.9143, 0.6161], ["O", 0.2464, 0.2785, 0.3379], ["O", 0.7709, 0.7851, 0.6317], ["Hf", 0.6595, 0.6431, 0.5724], ["O", 0.732, 0.6112, 0.8173], ["O", 0.8184, 0.0488, 0.3642], ["Hf", 0.8931, 0.7128, 0.4544], ["O", 0.4067, 0.023, 0.8066], ["O", 0.9365, 0.4428, 0.5915], ["La", 0.3453, 0.4453, 0.5018], ["O", 0.7372, 0.5627, 0.7081], ["O", 0.7519, 0.8532, 0.7926], ["O", 0.5537, 0.6364, 0.7421], ["Hf", 0.0431, 0.0459, 0.4775], ["O", 0.9426, 0.8201, 0.744], ["O", 0.2251, 0.5821, 0.4589], ["O", 0.4902, 0.9375, 0.3551], ["O", 0.7787, 0.7747, 0.8991], ["O", 0.4302, 0.8879, 0.466], ["Hf", 0.8857, 0.0035, 0.6197], ["O", 0.9298, 0.1936, 0.6463], ["Hf", 0.3134, 0.7968, 0.6372], ["La", 0.8506, 0.3598, 0.7851], ["O", 0.8449, 0.7267, 0.5371], ["La", 0.2338, 0.7228, 0.8091], ["O", 0.7278, 0.5398, 0.44], ["Hf", 0.4947, 0.1454, 0.7451], ["La", 0.0544, 0.5421, 0.3763], ["O", 0.419, 0.4166, 0.419], ["O", 0.7285, 0.502, 0.5947], ["O", 0.1195, 0.0503, 0.3928], ["O", 0.0088, 0.0273, 0.559], ["La", 0.6705, 0.1274, 0.6343], ["La", 0.5721, 0.9063, 0.7513], ["O", 0.0905, 0.8283, 0.841], ["O", 0.9532, 0.7101, 0.3757], ["O", 0.9607, 0.4413, 0.7009], ["O", 0.2161, 0.9436, 0.2831], ["O", 0.2141, 0.7867, 0.7134], ["O", 0.9817, 0.6255, 0.4982], ["La", 0.0293, 0.1507, 0.3229], ["O", 0.531, 0.4458, 0.5398], ["O", 0.454, 0.3099, 0.7109], ["O", 0.6951, 0.2364, 0.3905], ["O", 0.4776, 0.2733, 0.3357], ["Hf", 0.5716, 0.898, 0.5233], ["Hf", 0.5875, 0.4633, 0.7708], ["O", 0.7715, 0.9506, 0.6965], ["La", 0.4357, 0.0714, 0.2922], ["Hf", 0.132, 0.894, 0.3558], ["O", 0.5099, 0.5333, 0.6367], ["O", 0.2682, 0.5999, 0.3422], ["O", 0.9237, 0.3867, 0.4643], ["Hf", 0.2435, 0.2032, 0.6865], ["O", 0.566, 0.2243, 0.5764], ["O", 0.191, 0.22, 0.7685], ["O", 0.6747, 0.3197, 0.6736], ["Hf", 0.2221, 0.3855, 0.8155], ["Hf", 0.8533, 0.203, 0.4191], ["O", 0.1452, 0.4094, 0.559], ["O", 0.4624, 0.7695, 0.6733], ["O", 0.2719, 0.5448, 0.8733], ["Hf", 0.5385, 0.3606, 0.6267], ["La", 0.4069, 0.509, 0.3341], ["O", 0.2314, 0.5905, 0.6486], ["Hf", 0.7482, 0.7537, 0.7151], ["Hf", 0.047, 0.7703, 0.5624], ["Hf", 0.0802, 0.519, 0.5173], ["O", 0.1091, 0.8988, 0.4971], ["La", 0.2286, 0.0709, 0.8344], ["Hf", 0.852, 0.5072, 0.6564], ["O", 0.9964, 0.1816, 0.456], ["O", 0.6384, 0.6074, 0.3179], ["O", 0.462, 0.7948, 0.8289], ["Hf", 0.902, 0.8046, 0.8304], ["La", 0.341, 0.0815, 0.5411], ["O", 0.3394, 0.0403, 0.3835], ["O", 0.4328, 0.4397, 0.8196], ["O", 0.1802, 0.7014, 0.5662], ["O", 0.8793, 0.443, 0.3019], ["H", 0.947, 0.8635, 0.2727], ["H", 0.6712, 0.2842, 0.2173], ["H", 0.897, 0.3695, 0.312], ["H", 0.7634, 0.3398, 0.2706], ["H", 0.2374, 0.5216, 0.9106], ["H", 0.1297, 0.2163, 0.9032], ["H", 0.8074, 0.8539, 0.9217], ["H", 0.9857, 0.6105, 0.8574]]}, "structure_after_r2scan": {"lattice_angstrom": [[11.424, 0.0, 0.0], [-5.712, 9.894, 0.0], [0.0, 0.0, 24.09]], "sites_fractional": [["W", 0.1811, 0.7523, 0.079], ["Se", 0.8487, 0.4194, 0.009], ["Se", 0.8489, 0.4198, 0.1473], ["W", 0.3466, 0.0843, 0.0782], ["Se", 0.0149, 0.7531, 0.0093], ["Se", 0.0145, 0.7514, 0.1488], ["W", 0.182, 0.2521, 0.0787], ["Se", 0.8496, 0.9214, 0.0116], ["Se", 0.8481, 0.9191, 0.1488], ["W", 0.3479, 0.5857, 0.0786], ["Se", 0.0153, 0.2524, 0.0095], ["Se", 0.0163, 0.2535, 0.1486], ["W", 0.5156, 0.9191, 0.0779], ["Se", 0.1813, 0.5862, 0.0094], ["Se", 0.1817, 0.5859, 0.1483], ["W", 0.5148, 0.4205, 0.0784], ["Se", 0.1803, 0.0845, 0.0092], ["Se", 0.1821, 0.0858, 0.1487], ["W", 0.6817, 0.7516, 0.079], ["Se", 0.3477, 0.4189, 0.0089], ["Se", 0.3482, 0.4196, 0.1481], ["W", 0.8487, 0.0873, 0.0796], ["Se", 0.5157, 0.7515, 0.0089], ["Se", 0.5148, 0.7525, 0.1478], ["W", 0.6817, 0.2522, 0.0782], ["Se", 0.3475, 0.9181, 0.0089], ["Se", 0.3493, 0.919, 0.1477], ["W", 0.848, 0.5861, 0.0784], ["Se", 0.5142, 0.2526, 0.009], ["Se", 0.5124, 0.2522, 0.1463], ["W", 0.0158, 0.919, 0.0797], ["Se", 0.6812, 0.5857, 0.0091], ["Se", 0.6818, 0.5853, 0.1484], ["W", 0.0156, 0.4195, 0.0787], ["Se", 0.683, 0.0862, 0.009], ["Se", 0.6805, 0.0852, 0.1478], ["La", 0.7233, 0.7969, 0.3632], ["O", 0.8723, 0.8536, 0.4393], ["O", 0.2204, 0.352, 0.6735], ["La", 0.5551, 0.6558, 0.8533], ["O", 0.5091, 0.68, 0.3987], ["La", 0.7039, 0.3623, 0.5042], ["Hf", 0.0658, 0.3784, 0.6374], ["La", 0.6932, 0.4313, 0.3449], ["O", 0.4857, 0.1786, 0.4632], ["O", 0.9718, 0.292, 0.3532], ["O", 0.0235, 0.5443, 0.8406], ["Hf", 0.3671, 0.7339, 0.3986], ["O", 0.0277, 0.292, 0.8112], ["Hf", 0.3845, 0.5554, 0.6894], ["O", 0.96, 0.8875, 0.3074], ["O", 0.6185, 0.2935, 0.7911], ["O", 0.2694, 0.0408, 0.7258], ["O", 0.5521, 0.698, 0.5313], ["O", 0.2026, 0.7544, 0.3839], ["O", 0.7537, 0.1289, 0.7612], ["O", 0.3384, 0.2089, 0.6126], ["O", 0.0583, 0.0211, 0.6727], ["Hf", 0.526, 0.0481, 0.4218], ["O", 0.5064, 0.0184, 0.6903], ["O", 0.6796, 0.0563, 0.4733], ["O", 0.2126, 0.2403, 0.8862], ["La", 0.9396, 0.0805, 0.7639], ["Hf", 0.3308, 0.1944, 0.4003], ["O", 0.4592, 0.9058, 0.5813], ["O", 0.001, 0.991, 0.8404], ["O", 0.7343, 0.9798, 0.5753], ["O", 0.978, 0.6934, 0.6431], ["O", 0.2458, 0.1728, 0.4833], ["Hf", 0.1088, 0.8629, 0.6911], ["O", 0.2879, 0.5305, 0.7644], ["O", 0.6712, 0.251, 0.2546], ["O", 0.2049, 0.8946, 0.6141], ["O", 0.2457, 0.2569, 0.3399], ["O", 0.7761, 0.7684, 0.6308], ["Hf", 0.6621, 0.6289, 0.5714], ["O", 0.7361, 0.5923, 0.8215], ["O", 0.8016, 0.0233, 0.3629], ["Hf", 0.8947, 0.6915, 0.4507], ["O", 0.4088, 0.0107, 0.8051], ["O", 0.9266, 0.4146, 0.5919], ["La", 0.3447, 0.4268, 0.502], ["O", 0.7439, 0.5487, 0.7103], ["O", 0.7531, 0.8324, 0.7931], ["O", 0.5578, 0.6169, 0.743], ["Hf", 0.0416, 0.0225, 0.4757], ["O", 0.9455, 0.8047, 0.7443], ["O", 0.2213, 0.5599, 0.4579], ["O", 0.49, 0.9136, 0.3562], ["O", 0.7864, 0.77, 0.9026], ["O", 0.4298, 0.8665, 0.4669], ["Hf", 0.8868, 0.9846, 0.6193], ["O", 0.933, 0.1762, 0.6456], ["Hf", 0.3068, 0.7714, 0.6353], ["La", 0.8593, 0.3473, 0.7887], ["O", 0.843, 0.707, 0.5338], ["La", 0.2433, 0.7078, 0.8073], ["O", 0.728, 0.5203, 0.4363], ["Hf", 0.4796, 0.1336, 0.7421], ["La", 0.0557, 0.5206, 0.3738], ["O", 0.4176, 0.3943, 0.4204], ["O", 0.7299, 0.4881, 0.5957], ["O", 0.1246, 0.0253, 0.3936], ["O", 0.005, 0.0027, 0.5571], ["La", 0.6887, 0.1284, 0.6312], ["La", 0.5847, 0.9049, 0.753], ["O", 0.0925, 0.8142, 0.8412], ["O", 0.9552, 0.6847, 0.3727], ["O", 0.9646, 0.4277, 0.7008], ["O", 0.2238, 0.923, 0.2809], ["O", 0.2181, 0.7757, 0.7116], ["O", 0.9737, 0.5999, 0.4982], ["La", 0.0252, 0.1249, 0.3311], ["O", 0.5331, 0.431, 0.5401], ["O", 0.4521, 0.3018, 0.7109], ["O", 0.6858, 0.2099, 0.3869], ["O", 0.4775, 0.2584, 0.3342], ["Hf", 0.5709, 0.8818, 0.5251], ["Hf", 0.5942, 0.4491, 0.7724], ["O", 0.7738, 0.9309, 0.6962], ["La", 0.4463, 0.056, 0.294], ["Hf", 0.1359, 0.8726, 0.3532], ["O", 0.5134, 0.5219, 0.6368], ["O", 0.2699, 0.582, 0.3405], ["O", 0.9209, 0.364, 0.4624], ["Hf", 0.2416, 0.1908, 0.686], ["O", 0.5672, 0.2106, 0.5763], ["O", 0.1953, 0.2063, 0.7693], ["O", 0.6733, 0.305, 0.675], ["Hf", 0.2298, 0.3709, 0.8174], ["Hf", 0.8444, 0.1811, 0.4172], ["O", 0.1412, 0.3892, 0.5583], ["O", 0.457, 0.7546, 0.6778], ["O", 0.2855, 0.5318, 0.8763], ["Hf", 0.5388, 0.3471, 0.6265], ["La", 0.4051, 0.4844, 0.3355], ["O", 0.2343, 0.5715, 0.6467], ["Hf", 0.7511, 0.7387, 0.7146], ["Hf", 0.0425, 0.7502, 0.5603], ["Hf", 0.0758, 0.4963, 0.5157], ["O", 0.1076, 0.876, 0.4946], ["La", 0.2275, 0.0533, 0.8351], ["Hf", 0.8522, 0.4912, 0.6573], ["O", 0.9945, 0.1524, 0.4445], ["O", 0.6365, 0.5868, 0.3146], ["O", 0.4688, 0.7843, 0.8296], ["Hf", 0.9035, 0.7896, 0.8309], ["La", 0.3406, 0.0653, 0.5419], ["O", 0.3433, 0.0213, 0.3816], ["O", 0.44, 0.4237, 0.8219], ["O", 0.1727, 0.6765, 0.5654], ["O", 0.8829, 0.4232, 0.2949], ["H", 0.946, 0.8381, 0.2733], ["H", 0.6541, 0.2818, 0.2198], ["H", 0.901, 0.351, 0.3077], ["H", 0.7732, 0.3279, 0.2673], ["H", 0.2419, 0.5023, 0.9119], ["H", 0.1173, 0.1853, 0.8942], ["H", 0.8187, 0.8618, 0.9148], ["H", 0.0046, 0.6126, 0.8545]]}, "definitions": "The barrier for holes is the channel's valence edge less the insulator's, and that for electrons is the insulator's conduction edge less the channel's. By our own rule, the glass's valence edge passes over one filled level for every 20 anions, which in oxides usually puts it 0.2 to 0.7 eV under the highest, and with nitrogen can put it further. Its conduction edge passes over up to as many empty levels that are spread over fewer than ten atoms.", "run_times": ["r²SCAN and HSE06 on the channel in our DFT code, 2 runs (3 to 12 atoms): 24 to 45 s each on 16 vCPUs (AMD EPYC, Intel Xeon).", "melt, quench and vibrations of the glass with PET-MAD, 6 runs (98 atoms): 1,473 to 1,861 s each on 4 vCPUs (AMD EPYC).", "r²SCAN relaxation of the glass in our DFT code, 6 runs (98 atoms): 194 to 507 s each on 16 vCPUs (AMD EPYC, Intel Xeon).", "levels of the glass in our DFT code, once with HSE06 and twice with dielectric-dependent PBE0, 6 runs (98 atoms): 481 to 1,260 s each on 16 vCPUs (AMD EPYC, Intel Xeon).", "melt and quench of the film with PET-MAD, 16 runs (124 atoms): 1,356 to 2,573 s each on 4 vCPUs (AMD EPYC).", "relaxation of the sheet on the film with PET-MAD and D3, 16 runs (160 atoms): 383 to 1,130 s each on 4 vCPUs (AMD EPYC).", "r²SCAN+rVV10 relaxation of the stack in our DFT code, 16 runs (160 atoms): 116 to 248 s each on 16 vCPUs (AMD EPYC, Intel Xeon)."]}